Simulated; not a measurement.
{"material": "amorphous SiO₂/largely crystalline HfO₂ with an oxide layer of 50% Dy and 50% Zr, at 3.6×10¹⁴ cations/cm²", "family": "thinner and thicker dipole layers between amorphous silica and largely crystalline hafnia", "design": {"dopant": "Dy", "codopant": "Zr", "share": 50, "cations": 4}, "added_cations_1e14_per_cm2": {"Dy": 1.81, "Zr": 1.81}, "method": "Learned potentials made this structure. NEP89 quenched the two films, and PET-MAD relaxed them, and then, with every mass set to 25 u, melted the middle of the stack at 5000 K, held it at 3200 K for 4.5 ps, cooled it to 1400 K in 9 ps and then to 100 K, and relaxed it. r²SCAN in our DFT code at 500 eV (PAW, Γ point, dipole correction) then relaxed it for up to 12 steps, towards 0.12 eV/Å. Atoms tagged 0 stayed where the potentials put them, and those tagged 2 moved as one body. The undoped stacks' and crystalline oxides' values were calculated beforehand in our DFT code, with the same PAW files. A threshold shift is the vacuum step of a blank, which is the same stack with a layer of HfO₂, less this stack's. The learned potential is poor for open 4f shells, so it melted Y in place of Dy, and only the DFT relaxation tells the two apart. There Dy is trivalent, with its 4f electrons held in the core, so their levels are left out of the gap. The blank's layer has as many cations as this one. What HSE06 adds to the blank is taken from a blank with eight. No cell was tested for whether bonds still join the silica to the hafnia.", "check_against_measurements": "At this dose the method failed its check. With La, Al and Y, mean shifts from the blank were 0.165 V off, where predicting no shift gives 0.166, though the three came out in the measured order. From the stack with no layer, which wasn't the check's zero, they were 0.05 V off. The measured values were interpolated or scaled from other doses, and the other elements and quantities are unchecked at this one. Measured with Dy alone, in other stacks: about −0.25 V from a 1 nm cap, of which an unknown share reached the interface (Van Elshocht et al., Journal of Vacuum Science and Technology B 27, 209, 2009). No measured shift was compared for Zr.", "limits": "There is no silicon channel, gate metal or fixed charge, and the layer was put at the interface by hand. The potentials have no explicit long-range electrostatics. PET-MAD's energies favour large dipoles more than r²SCAN's do, so it probably exaggerates differences between layers. The slab's free faces can set its gap. The melt's height is fixed by an assumed volume for each oxide, which the added thickness mostly repeats.", "note": "This is one small glass. Its step scatters from glass to glass by 0.6 to 1.2 V, depending on the layer, so only the mean of many is a prediction. A state's shares are as our DFT code divides it among the atoms, and another division would give other shares.", "caution": "Some of these results are doubtful; see the notes after them.", "zero_of_the_shifts": "The blank only adds HfO₂ to HfO₂, which should shift nothing, yet its vacuum step lies 0.21 ± 0.05 V from that of the stack with no layer, for an unknown cause. So the zero of these shifts is unsure by about that much, and those from the blank were mostly more negative than the measured ones. This layer's mean shift is negative from the blank and positive from the stack with no layer, so the calculation doesn't show which way it moves a threshold.", "threshold_shift_of_all_cells_V": {"mean": -0.064, "standard_error": 0.065, "cells": 128, "mean_from_the_stack_with_no_layer": 0.15}, "r2SCAN": {"vacuum_step_hafnia_less_silica_eV": -0.7, "slab_gap_eV": 4.451, "highest_filled_state_shares": {"Si": 0.0, "O": 0.95, "Hf": 0.04, "Dy": 0.0, "Zr": 0.0}, "lowest_empty_state_shares": {"Si": 0.0, "O": 0.41, "Hf": 0.57, "Dy": 0.0, "Zr": 0.02}, "threshold_shift_V": -0.56, "largest_force_left_eV_per_angstrom": 0.074, "dopants": {"Dy": {"effective_coordination_number": 5.47, "oxygen_bond_angstrom": 2.276, "share_of_its_oxygens_on_Si": 0.27, "share_of_its_oxygens_on_Hf": 0.91}, "Zr": {"effective_coordination_number": 5.26, "oxygen_bond_angstrom": 2.065, "share_of_its_oxygens_on_Si": 0.18, "share_of_its_oxygens_on_Hf": 1.0}}, "Si_O_Si_bridges": 42, "oxygens_on_one_Si": 12, "O_O_bonds": 0}, "structure_from_the_learned_potentials": {"cell_angstrom": [10.5, 10.5, 28.0], "elements": "Si O Si O O O O O O Si O O O O Si Si O Si O Si O O O O Si O Si Si O O Si O O Si Si Si O O O Si O Si O O O Si Si Si Si O O O O O O O O O O O Si Si O O Si O O Si O O O O O O O Hf Hf O O Hf O O O Hf O O Hf O Hf O O Hf O Hf O O Hf Hf O O Hf O O Hf O O O O Hf Hf Hf O O O O O Hf O Hf O O O O O O O O Hf Hf O O O Hf Hf Hf O O O O O O Hf Hf O Dy O O O O Zr O O O Dy Zr", "tags": "00010100001101010001111001111001111101100101001000011001000111011110001111212111112121212121211111221211212122221112212222211211122122121222122211111111111", "positions_angstrom": [[9.522, 5.212, 6.481], [1.116, 10.161, 7.692], [8.882, 2.516, 6.475], [2.309, 9.209, 11.733], [2.77, 6.05, 5.649], [6.664, 0.546, 13.078], [8.828, 3.955, 5.698], [6.67, 3.954, 9.047], [2.35, 8.626, 5.767], [1.227, 9.735, 6.102], [9.352, 5.706, 12.643], [8.672, 2.16, 14.885], [7.623, 1.512, 6.208], [4.104, 8.314, 10.056], [9.323, 7.994, 6.421], [3.49, 4.442, 9.187], [2.025, 3.406, 5.386], [4.542, 7.228, 8.932], [2.175, 1.933, 7.437], [3.025, 8.962, 13.141], [8.534, 0.862, 10.883], [1.03, 1.9, 9.764], [2.348, 2.483, 12.134], [5.944, 7.46, 8.113], [6.15, 8.318, 6.733], [4.511, 9.584, 12.958], [10.046, 2.305, 15.661], [10.374, 7.828, 9.483], [2.776, 0.068, 9.472], [8.635, 5.38, 7.849], [1.447, 2.0, 5.98], [6.753, 9.871, 10.538], [6.167, 2.039, 10.968], [9.35, 6.468, 14.072], [9.827, 5.166, 11.215], [1.474, 3.051, 10.879], [1.71, 0.561, 5.259], [4.292, 3.09, 9.515], [8.582, 8.924, 18.47], [3.375, 7.465, 6.217], [9.518, 6.581, 5.639], [6.98, 0.726, 11.47], [7.717, 8.217, 6.313], [4.406, 5.739, 9.542], [3.365, 7.484, 7.843], [2.111, 4.739, 6.363], [2.67, 9.102, 10.166], [8.258, 4.146, 8.824], [6.875, 0.624, 7.374], [3.033, 4.495, 7.658], [9.944, 7.774, 7.927], [0.36, 6.721, 14.603], [0.264, 3.886, 11.543], [5.924, 9.937, 6.826], [8.842, 2.826, 8.072], [9.329, 8.928, 10.093], [4.935, 7.755, 5.762], [0.576, 4.932, 6.861], [10.242, 9.147, 5.733], [1.41, 8.282, 9.579], [8.252, 10.09, 9.83], [5.821, 2.651, 9.494], [5.98, 1.523, 8.366], [10.319, 6.432, 10.309], [5.556, 10.197, 14.01], [8.686, 4.457, 10.328], [4.693, 3.52, 14.028], [1.67, 0.915, 8.59], [10.326, 1.927, 6.103], [8.086, 10.448, 8.219], [2.219, 4.309, 10.147], [6.103, 9.069, 15.027], [8.448, 7.805, 14.002], [2.338, 4.59, 14.414], [1.432, 4.736, 22.736], [10.097, 2.513, 18.643], [8.437, 6.181, 21.206], [0.984, 2.263, 14.912], [9.961, 3.702, 16.588], [10.261, 7.792, 18.566], [6.686, 3.97, 16.837], [3.076, 7.404, 13.682], [6.68, 2.346, 20.73], [6.937, 7.954, 18.676], [1.425, 2.293, 22.674], [10.298, 1.266, 16.954], [3.181, 3.589, 22.313], [10.172, 6.296, 17.213], [6.682, 3.596, 22.317], [3.445, 4.114, 17.067], [4.935, 9.987, 22.733], [4.785, 0.15, 17.172], [10.179, 7.588, 20.715], [3.065, 7.788, 18.545], [8.422, 1.287, 19.128], [8.454, 3.759, 18.68], [6.762, 7.146, 14.87], [1.632, 8.017, 15.418], [6.685, 10.316, 20.92], [8.438, 9.993, 22.731], [6.783, 2.462, 18.604], [3.185, 5.06, 20.921], [1.54, 6.504, 19.086], [5.096, 5.139, 17.47], [10.182, 10.315, 20.909], [5.079, 3.669, 18.912], [3.18, 2.338, 20.725], [5.273, 9.001, 18.22], [4.935, 0.93, 21.211], [10.185, 8.842, 22.299], [1.433, 0.927, 21.198], [10.174, 2.342, 20.719], [3.076, 1.36, 17.11], [4.797, 6.485, 18.953], [6.924, 6.714, 17.036], [8.433, 2.3, 22.682], [4.935, 6.178, 21.209], [8.414, 6.395, 19.083], [3.186, 8.841, 22.303], [6.695, 7.594, 20.724], [3.188, 7.587, 20.72], [3.187, 10.312, 20.912], [4.929, 4.739, 22.741], [5.888, 6.38, 13.28], [1.443, 9.048, 18.952], [1.434, 7.545, 22.668], [4.875, 1.134, 19.003], [2.736, 2.742, 14.042], [8.484, 5.243, 17.26], [8.445, 7.55, 22.681], [6.684, 5.066, 20.927], [4.955, 6.051, 15.628], [8.433, 0.934, 21.204], [1.434, 6.173, 21.202], [3.195, 2.717, 18.629], [4.928, 2.296, 22.686], [1.347, 3.638, 18.539], [4.94, 7.546, 22.679], [8.434, 4.744, 22.738], [10.184, 5.06, 20.917], [3.073, 9.308, 16.945], [6.69, 8.843, 22.309], [10.18, 3.59, 22.309], [1.436, 9.987, 22.724], [1.417, 4.942, 16.726], [8.371, 5.607, 15.122], [2.135, 9.638, 14.314], [2.594, 6.836, 16.738], [0.36, 8.89, 16.673], [1.443, 10.488, 17.482], [4.873, 0.825, 14.971], [6.459, 1.324, 16.948], [1.363, 1.2, 19.112], [6.55, 2.493, 15.07], [4.202, 5.579, 13.922]]}, "structure_after_r2SCAN": {"cell_angstrom": [10.5, 10.5, 28.0], "elements": "Si O Si O O O O O O Si O O O O Si Si O Si O Si O O O O Si O Si Si O O Si O O Si Si Si O O O Si O Si O O O Si Si Si Si O O O O O O O O O O O Si Si O O Si O O Si O O O O O O O Hf Hf O O Hf O O O Hf O O Hf O Hf O O Hf O Hf O O Hf Hf O O Hf O O Hf O O O O Hf Hf Hf O O O O O Hf O Hf O O O O O O O O Hf Hf O O O Hf Hf Hf O O O O O O Hf Hf O Dy O O O O Zr O O O Dy Zr", "tags": "00010100001101010001111001111001111101100101001000011001000111011110001111212111112121212121211111221211212122221112212222211211122122121222122211111111111", "positions_angstrom": [[9.522, 5.212, 6.481], [1.116, 10.161, 7.692], [8.882, 2.516, 6.475], [2.254, 9.4, 11.6], [2.77, 6.05, 5.649], [6.73, 0.669, 13.021], [8.828, 3.955, 5.698], [6.67, 3.954, 9.047], [2.35, 8.626, 5.767], [1.227, 9.735, 6.102], [9.287, 5.803, 12.516], [8.72, 2.426, 14.536], [7.623, 1.512, 6.208], [4.109, 8.314, 10.056], [9.323, 7.994, 6.421], [3.484, 4.442, 9.184], [2.025, 3.406, 5.386], [4.542, 7.228, 8.932], [2.175, 1.933, 7.437], [3.009, 9.198, 12.986], [8.581, 0.907, 10.814], [1.062, 1.878, 9.793], [2.437, 2.507, 12.117], [5.944, 7.46, 8.113], [6.15, 8.318, 6.733], [4.494, 9.815, 12.765], [10.055, 2.582, 15.377], [10.409, 7.829, 9.467], [2.857, 0.075, 9.352], [8.635, 5.38, 7.849], [1.447, 2.0, 5.98], [6.809, 9.89, 10.544], [6.191, 2.068, 10.937], [9.279, 6.696, 13.862], [9.858, 5.169, 11.172], [1.502, 3.052, 10.903], [1.71, 0.561, 5.259], [4.284, 3.092, 9.5], [8.568, 9.216, 18.15], [3.375, 7.465, 6.217], [9.518, 6.581, 5.639], [7.042, 0.78, 11.419], [7.717, 8.217, 6.313], [4.398, 5.74, 9.545], [3.365, 7.484, 7.843], [2.111, 4.739, 6.363], [2.692, 9.137, 10.081], [8.258, 4.146, 8.824], [6.875, 0.624, 7.374], [3.033, 4.495, 7.658], [9.944, 7.774, 7.927], [0.307, 6.919, 14.362], [0.299, 3.908, 11.569], [5.924, 9.937, 6.826], [8.842, 2.826, 8.072], [9.386, 8.946, 10.09], [4.935, 7.755, 5.762], [0.576, 4.932, 6.861], [10.242, 9.147, 5.733], [1.447, 8.272, 9.529], [8.298, 10.094, 9.821], [5.813, 2.66, 9.475], [5.98, 1.523, 8.366], [10.365, 6.407, 10.237], [5.472, 10.477, 13.848], [8.73, 4.414, 10.312], [4.811, 3.806, 13.743], [1.67, 0.915, 8.59], [10.326, 1.927, 6.103], [8.086, 10.448, 8.219], [2.209, 4.314, 10.134], [5.94, 9.396, 14.961], [8.404, 8.053, 13.75], [2.457, 4.766, 14.193], [1.418, 5.057, 22.436], [10.077, 2.811, 18.344], [8.423, 6.502, 20.906], [1.04, 2.592, 14.726], [9.897, 3.971, 16.301], [10.242, 8.08, 18.265], [6.683, 4.233, 16.57], [3.036, 7.639, 13.498], [6.666, 2.666, 20.43], [6.928, 8.263, 18.391], [1.411, 2.613, 22.373], [10.272, 1.536, 16.663], [3.167, 3.909, 22.012], [10.174, 6.55, 16.93], [6.668, 3.916, 22.016], [3.445, 4.372, 16.759], [4.921, 10.308, 22.432], [4.772, 0.417, 16.895], [10.165, 7.909, 20.415], [3.033, 8.07, 18.273], [8.4, 1.586, 18.816], [8.436, 4.056, 18.42], [6.69, 7.468, 14.642], [1.583, 8.233, 15.172], [6.671, 10.636, 20.619], [8.424, 10.314, 22.43], [6.766, 2.752, 18.299], [3.171, 5.38, 20.62], [1.509, 6.819, 18.811], [5.08, 5.417, 17.194], [10.168, 10.635, 20.608], [5.061, 3.966, 18.63], [3.166, 2.659, 20.424], [5.287, 9.326, 17.984], [4.921, 1.25, 20.91], [10.171, 9.163, 21.998], [1.419, 1.247, 20.897], [10.16, 2.663, 20.418], [3.057, 1.659, 16.755], [4.762, 6.782, 18.656], [6.864, 6.986, 16.785], [8.419, 2.621, 22.382], [4.921, 6.498, 20.909], [8.407, 6.705, 18.792], [3.172, 9.161, 22.002], [6.681, 7.914, 20.424], [3.174, 7.907, 20.42], [3.173, 10.632, 20.612], [4.915, 5.06, 22.44], [5.845, 6.79, 13.011], [1.406, 9.356, 18.666], [1.42, 7.866, 22.368], [4.838, 1.436, 18.69], [2.915, 2.869, 13.994], [8.464, 5.541, 17.01], [8.431, 7.87, 22.38], [6.67, 5.387, 20.626], [4.961, 6.282, 15.328], [8.419, 1.254, 20.904], [1.42, 6.494, 20.902], [3.168, 3.0, 18.315], [4.914, 2.616, 22.386], [1.324, 3.931, 18.189], [4.926, 7.867, 22.378], [8.42, 5.064, 22.437], [10.17, 5.381, 20.616], [3.077, 9.581, 16.72], [6.676, 9.164, 22.008], [10.166, 3.91, 22.008], [1.422, 10.308, 22.423], [1.395, 5.16, 16.336], [8.263, 5.882, 14.898], [2.138, 9.9, 14.15], [2.56, 7.085, 16.471], [0.34, 9.159, 16.399], [1.429, 10.77, 17.186], [4.735, 1.199, 14.646], [6.43, 1.604, 16.625], [1.376, 1.51, 18.801], [6.609, 2.794, 14.797], [4.222, 5.808, 13.612]]}, "notes_on_the_results": {"known_limit": "Where our DFT code holds a lanthanide's 4f shell in the core, it uses pslibrary's PAW files with an added f projector. That projector was set by agreement with VASP, so a repeat in VASP isn't wholly independent. "}, "run_times": ["melt and quench of 2 cells with the learned potential PET-MAD, 64 runs (155 atoms): 1,913 to 5,503 s each on 4 vCPUs (AMD EPYC, Intel Xeon).", "r²SCAN relaxation in our DFT code, 128 runs (155 atoms): 96 to 713 s each on 16 vCPUs (AMD EPYC, Intel Xeon).", "HSE06 single point in our DFT code, 4 runs (155 atoms): 552 to 812 s each on 16 vCPUs (AMD EPYC)."]}